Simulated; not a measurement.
{"formula": "Sn6As2Te3S", "space_group": "C2/m", "property": "Mössbauer parameters", "of": {"nucleus": "119Sn"}, "method": {"name": "r²SCAN+rVV10", "program": "dft", "known_error": "In our tests its isomer shifts missed 27 measured ones by 0.12 mm/s on average, and its splittings were typically a quarter off, and too large for tin(II)."}, "notes": ["The parameters are for atoms at rest. Velocities are for the γ ray of 23.87 keV. The splitting has the sign of eQVzz, for the excited level's tabulated quadrupole moment Q of −132 mb (Stone, IAEA, INDC(NDS)-0833, 2021). A site's number counts its element's sites in the structure's order.", "The isomer shift is against CaSnO₃ or SnO₂, from the density at the nucleus by a straight line that is fitted to the measured shifts of 27 sites. How well it ranks similar crystals hasn't been tested.", "Spin–orbit coupling is left out, which can move the gradients at and beside Sn and Te. In our tests it moved some heavy elements' by next to nothing, and Bi's in Bi₂Se₃ by over half."], "values": {"sites": {"Sn1": {"isomer_shift_mm_per_s": 3.11, "quadrupole_splitting_mm_per_s": -0.66, "Vzz_1e21_V_per_m2": 7.92, "asymmetry": 0.13, "Vzz_axis": "along its bonds to S and Te"}, "Sn2": {"isomer_shift_mm_per_s": 2.97, "quadrupole_splitting_mm_per_s": -0.2, "Vzz_1e21_V_per_m2": 2.37, "asymmetry": 0.34, "Vzz_axis": "along a"}, "Sn3": {"isomer_shift_mm_per_s": 3.38, "quadrupole_splitting_mm_per_s": 0.64, "Vzz_1e21_V_per_m2": -7.74, "asymmetry": 0.05, "Vzz_axis": "along its bonds to As and Te"}}, "mean_isomer_shift_mm_per_s": 3.15}, "structure": {"cell": {"a": 18.697, "b": 4.213, "c": 8.554, "beta": 103.74}, "sites": [["Sn", "4i", 0.1632, 0, 0.5999], ["Sn", "4i", 0.1731, 0, 0.0662], ["Sn", "4i", 0.4931, 0, 0.2642], ["As", "4i", 0.3342, 0, 0.1663], ["Te", "2a", 0, 0, 0], ["Te", "4i", 0.3323, 0, 0.6659], ["S", "2c", 0, 0, 0.5]], "relaxed_in": "r²SCAN+rVV10", "starting_structure": "a calculated one from the Alexandria database"}, "ground_state": {"method": "r²SCAN+rVV10", "program": "dft", "energy_above_hull_meV_per_atom": 55, "magnetic_order": "none"}, "notes_on_the_results": {"notes": ["By Löwdin's projections, Sn1's valence shell holds 1.75 s and 2.00 p electrons, of which the p orbital along the axis of Vzz holds 0.62 electrons, and the two across it 0.69 each on average; Sn2's valence shell holds 1.72 s and 2.06 p electrons, of which the p orbital along the axis of Vzz holds 0.68 electrons, and the two across it 0.69 each on average; Sn3's valence shell holds 1.82 s and 1.91 p electrons, of which the p orbital along the axis of Vzz holds 0.68 electrons, and the two across it 0.61 each on average. These counts move charge from anions to cations, so they compare only between sites with like neighbours, and to about 0.03 electron. In our tests an imbalance of under 0.2 electron followed the gradient poorly. In a few test crystals an s electron was worth about +3.6 mm/s of shift, and a p electron −0.4."]}, "run_times": {"this_property": ["r²SCAN+rVV10 single point with electric field gradients, 2 runs (12 atoms): 15 s (288 k-points) and 19 s (600 k-points) on 16 vCPUs (AMD EPYC).", "r²SCAN+rVV10 single point (12 atoms, 288 k-points): 23 s on 16 vCPUs (AMD EPYC).", "Together these used 15 vCPU-minutes."]}}